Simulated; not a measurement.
{"fragment": "SiH3SiH2SiH2", "formula": "Si3H7", "covered_by": "Si*, 18 in the cell, or 15.6 a nm²", "face": "NiSi₂(111)", "about": "Part of a network of reactions for the thermal atomic layer deposition of NiSi2 on itself. The slab was cut from the crystal at rev-vdW-DF2's lattice (a = 5.437 Å), and is 10.9 Å thick, with its lowest 50% of atoms held and Si outermost. In rev-vdW-DF2 it had the lowest surface energy of 18 endings of 9 low-index faces that aren't polar, each in its smallest cell, at chemical potentials midway between those of the film's equilibria with its two neighbouring solids. In rev-vdW-DF2's tests of this slab with Cl, CO and an adatom, a finer k-mesh than the energies' moved an energy of adsorption by up to 0.02 eV (2.5%), a wider cell (where the site was the same) by 0.009 eV (1.1%), and more held layers by 0.01 eV (1.2%), where the percentages are of those energies' mean size.", "method": "Plane-wave PAW DFT in our DFT code. rev-vdW-DF2 made the structures and vibrations, from starts that learned potentials proposed, and r²SCAN+rVV10, optB88-vdW and RPBE are single points on those structures. optB88-vdW is close kin to rev-vdW-DF2, so their agreement shows little. RPBE has no dispersion, so it binds large fragments too weakly, to the slab and to each other. A star marks what is adsorbed. Energies are electronic, with no zero-point energy unless they say so. PET-MAD ran with D3 dispersion. The slab is Ni36Si72, with its lowest 54 atoms held, in a cell of 1.15 nm² by 32.5 Å, with a dipole correction. Its k-mesh is 2×2 shifted for structures and 3×3 shifted for energies, which are extrapolated from a Gaussian smearing of 0.2 eV. Each energy had a search for lower electronic states. rev-vdW-DF2's also tested for a magnet, and the other methods have spin only where it found one. In a bond or a structure the slab's atoms are marked (s) and the layer's (l), and z is from the slab's highest atom under the layer alone. Atoms count as bonded within 1.22 times the sum of their covalent radii plus 0.1 Å, and hollows of different stacking aren't told apart. Wavenumbers are with the slab held still, so by the reduced mass the stretch of a bond to one of its atoms is too low, by up to about half where that atom is much the lighter. The layer is held still too, so the stretch of a heavy atom's bond to one of its light atoms can be several times too low. The layer serves as the surface. Its atoms stay near their places in the lowest arrangement found in which all touch the slab, and none of the slab's moves by over about 1.8 Å. Each energy is taken against that layer alone. Whatever the equation names is added to the whole layer. Whether such a layer would form, or last at a process's temperature, isn't tested here.", "the_layer_alone_in_rev-vdW-DF2": {"copies_by_their_bonds": {"Si to 1 Ni and 3 Si": 9, "Si to 1 Si": 9}, "contacts_of_bonding_length_between_copies": {"Si–Si": 27}}, "known_errors": ["Against 9 binding energies of H, O and small molecules on Ru, Rh and Ir, derived from measurements, the mean absolute error was 0.33 eV (29% of the mean size) in rev-vdW-DF2, 0.49 (43%) in r²SCAN+rVV10, 0.33 (29%) in optB88-vdW and 0.29 (25%) in RPBE. In rev-vdW-DF2, all of them were too strong. RPBE's error is mostly that of NH₃ and two alkanes, which it binds too weakly or not at all. In rev-vdW-DF2, 7 differences between them of over 0.2 eV (0.61 on average) were 25% off, and 100% had the right sign. So rev-vdW-DF2 missed our pass mark (0.2 eV and 25%, with differences under 50% off and 85% right in sign). Trends between faces are barely tested. No measured case had a halogen, a precursor or a large ligand, or was on Mo or a compound.", "That check is of clean faces. Among spectators only two values were checked, water's binding among O on Ru and CO's barrier to burning among O on Rh (with 0.44 of a layer, against the measured 0.5), and the mean absolute error was 0.18 eV (20% of the mean size) in rev-vdW-DF2, 0.33 (37%) in r²SCAN+rVV10, 0.18 (21%) in optB88-vdW and 0.27 (30%) in RPBE. These are too few for a pass.", "A lower arrangement may exist. A fragment that is no step's reactant has seldom had such a start.", "Of 161 random states and tops on covered faces, a search twice as long from another seed found one lower by over 0.1 eV for 29 (18%), by 1.12 eV at most, and only a higher one for 25. It found one for 1 of the 2 that had none.", "In 14 random cases with no spin in the narrower cells, VASP's r²SCAN+rVV10 gave the saddles' heights over their two ends within 0.008 eV of this program's on average (1.0% of their mean size), and 0.04 eV at worst."], "search": "The learned potential PET-MAD relaxed 112 starts, and then 64 changes to the lowest. Another learned potential relaxed the lowest again, with more starts. DFT relaxed 5 of the proposed structures.", "reaction": "3 SiH4(g) → SiH3SiH2SiH2* + 2.5 H2(g)", "its_energy_eV": {"covered": {"rev-vdW-DF2": -1.12, "r²SCAN+rVV10": -1.19, "optB88-vdW": -1.35, "RPBE": -0.33, "range": "1.02 eV, 102% of their mean size (0.23 eV without RPBE)", "signs": "agree"}}, "in_rev-vdW-DF2": {"bonded": "Si to 1 Si", "bonds_to_the_slab_Å": {"Si1–Si(l)": [2.35]}, "own_bonds_Å": {"Si1–H2": 1.5, "Si1–H3": 1.5, "Si1–Si4": 2.35, "Si4–H5": 1.5, "Si4–H6": 1.5, "Si4–Si7": 2.35, "Si7–H8": 1.5, "Si7–H9": 1.49, "Si7–H10": 1.5}, "bader_charge_e": 0.1, "bader_charges_e": {"Si1": 1.33, "Si4": 1.3, "Si7": 1.96}, "work_function_eV": {"the_layer_alone": 4.77, "with_it": 4.36}, "wavenumbers_cm-1": "31 42 50 66 90 116 169 272 341 369 391 438 481 487 589 621 649 698 836 875 893 897 910 2111 2116 2119 2130 2132 2140 2156", "structure_Å": "Si1 0.00 0.00 5.41; H2 1.08 0.82 6.05; H3 0.24 -1.44 5.74; Si4 -2.13 0.73 6.07; H5 -2.46 0.26 7.45; H6 -3.14 0.15 5.12; Si7 -2.09 3.08 6.01; H8 -1.33 3.53 4.80; H9 -3.44 3.70 6.00; H10 -1.34 3.55 7.22; Si(l) 0.13 0.20 3.07"}, "notes": ["So that value says nothing of the layer's effect, and isn't given."], "doubts": ["Some of these results are doubtful; see the notes after them."], "notes_on_the_results": {"doubts": ["SiH3SiH2SiH2* moves an atom of the slab or the layer by 1.41 Å, so it doesn't simply lie on the face as that was cut."]}, "run_times": ["a search for a fragment's layers with the learned potential PET-MAD (129 atoms): 3,088 s on 16 vCPUs (AMD EPYC).", "anneals by molecular dynamics, and relaxations with a learned potential, and not DFT (126 atoms): 99 s on one shared H100.", "relaxations with a learned potential, and not DFT, 2 runs (126 to 136 atoms): 1 to 9 s each on one shared H100.", "rev-vdW-DF2 relaxation of a slab in our DFT code, 7 runs (126 to 136 atoms): 89 to 763 s each on 16 vCPUs (AMD EPYC, Intel Xeon).", "rev-vdW-DF2 single point on a slab in our DFT code, with a search for lower electronic states, 4 runs (126 to 136 atoms): 61 to 1,731 s each on 16 vCPUs (AMD EPYC, Intel Xeon).", "a search for a fragment's poses with the learned potential PET-MAD (136 atoms): 863 s on 16 vCPUs (Intel Xeon).", "r²SCAN+rVV10 single point on a slab in our DFT code, with a search for lower electronic states, 2 runs (126 to 136 atoms): 207 to 257 s each on 16 vCPUs (AMD EPYC).", "optB88-vdW single point on a slab in our DFT code, with a search for lower electronic states, 2 runs (126 to 136 atoms): 51 to 178 s each on 16 vCPUs (AMD EPYC, Intel Xeon).", "RPBE single point on a slab in our DFT code, with a search for lower electronic states, 2 runs (126 to 136 atoms): 45 to 50 s each on 16 vCPUs (AMD EPYC).", "rev-vdW-DF2 force constants of an adsorbate by finite differences in our DFT code, 2 runs (136 atoms): 569 to 831 s each on 16 vCPUs (AMD EPYC, Intel Xeon)."]}